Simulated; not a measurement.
{"formula": "C10H8N4O2", "space_group": "P-1", "property": "orbital make-up of the electronic states", "method": {"name": "r²SCAN+rVV10, with Löwdin's projections of the states", "program": "our DFT code", "known_error": "In our tests on 61 crystals, our DFT code and VASP agreed within 0.05 eV on a centre and 1 point on a share nine times in ten, but another choice of orbitals often changes a share by 10 to 60% of itself, and typically moves a centre by 0.1 eV, or by 0.3 for an early metal's d and 0.7 for a metal's p."}, "notes": ["Our DFT code projects the states on free atoms' orbitals, made orthogonal by Löwdin's method, and our own script averages over energy, so counts and shares are approximate.", "A shell's centre is the mean energy of the middle 80% of its filled states, over all its element's atoms, and its marks are the means around their 10% and 90% points. Its count includes its share of the bonds, so a formally empty shell has one too.", "Energies are from the valence-band top, and states are counted down to −12 eV. A shell may have gaps between its marks, so its centre is a mean and needn't be a level. Weight in a distant band can pull a mark far out, and the centre too.", "The shares of the highest filled and the lowest empty state are means over any states that are degenerate with them. Those within 0.3 eV can differ, since a flatter band nearby can outweigh that state.", "The rest of the states lies in shells that aren't named, such as most elements' outer s, or in no orbital, as between the atoms.", "The remaining notes are on the crystal's structure and ground state.", "In a crystal of molecules, the gap in r²SCAN+rVV10 was typically 35 to 45% narrower than by G₀W₀ in our tests."], "caution": "Some of these results are doubtful; see the notes after them.", "values": {"filled_shells": {"C 2p": {"electrons_per_atom": 2.7, "centre_eV": -5.17, "lower_mark_eV": -9.6, "upper_mark_eV": -1.6}, "H 1s": {"electrons_per_atom": 0.7, "centre_eV": -6.13, "lower_mark_eV": -10.1, "upper_mark_eV": -3.6}, "O 2p": {"electrons_per_atom": 4.4, "centre_eV": -3.34, "lower_mark_eV": -8.0, "upper_mark_eV": -0.3}, "N 2p": {"electrons_per_atom": 2.8, "centre_eV": -5.01, "lower_mark_eV": -9.7, "upper_mark_eV": -1.1}}, "shares_within_0.3_eV_of_the_valence_band_top_percent": {"O 2p": 63, "N 2p": 22, "C 2p": 13, "the rest": 2}, "shares_within_0.3_eV_of_the_conduction_band_bottom_percent": {"N 2p": 42, "O 2p": 29, "C 2p": 26, "the rest": 3}, "shares_of_the_highest_filled_state_percent": {"O 2p": 59, "N 2p": 19, "C 2p": 19, "the rest": 2}, "shares_of_the_lowest_empty_state_percent": {"N 2p": 42, "O 2p": 28, "C 2p": 27, "the rest": 3}}, "structure": {"cell": {"a": 6.106, "b": 8.175, "c": 10.03, "alpha": 99.16, "beta": 93.88, "gamma": 106.85}, "sites": [["C", "2i", -0.0121, 0.2817, 0.4668], ["C", "2i", 0.0135, 0.148, 0.6605], ["C", "2i", 0.1203, 0.8131, 0.4397], ["C", "2i", 0.1208, 0.2448, 0.1102], ["C", "2i", 0.1527, 0.4228, 0.1304], ["C", "2i", 0.2269, 0.3316, 0.4753], ["C", "2i", 0.25, 0.2099, 0.6605], ["C", "2i", 0.3116, 0.1857, 0.1209], ["C", "2i", 0.3788, 0.5305, 0.1587], ["C", "2i", 0.4708, 0.692, 0.85], ["H", "2i", 0.0518, 0.8462, 0.9124], ["H", "2i", 0.0115, 0.4773, 0.1233], ["H", "2i", 0.0601, 0.9238, 0.2633], ["H", "2i", 0.1118, 0.6859, 0.6126], ["H", "2i", 0.3066, 0.8545, 0.4451], ["H", "2i", 0.2984, 0.0489, 0.1074], ["H", "2i", 0.3178, 0.4043, 0.4037], ["H", "2i", 0.3193, 0.7347, 0.8424], ["O", "2i", 0.2712, 0.7672, 0.1082], ["O", "2i", 0.353, 0.012, 0.7756], ["N", "2i", 0.3589, 0.2952, 0.5712], ["N", "2i", 0.3937, 0.1678, 0.7623], ["N", "2i", 0.4142, 0.7153, 0.1717], ["N", "2i", 0.4353, 0.521, 0.8334]], "relaxed_in": "r²SCAN+rVV10", "starting_structure": "a measured one from the Crystallography Open Database"}, "ground_state": {"method": "r²SCAN+rVV10", "program": "our DFT code", "energy_above_hull_meV_per_atom": 439, "magnetic_order": "none"}, "notes_on_the_results": {"notes": ["What a shell has below the lowest energy that is counted, as in the 2s bands of N, O and F, is left out, so its count can be short. That limit may run through a band here, so the marks and centres of H 1s may depend on it."]}, "run_times": {"this_property": ["Our DFT code, r²SCAN+rVV10 single point with density of states (48 atoms, 60 k-points, 480-point k-mesh for the density of states): 74 s on 16 vCPUs (AMD EPYC)."]}}